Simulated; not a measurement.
{"material": "amorphous Hf₂Si₂O₅N₂", "defect": "Al in place of Si", "method": "These results are calculated by density functional theory, in the hybrid HSE06 unless a key names another functional. The film is modelled by 6 periodic cells, with no surface, which were chosen from 12 for a low energy, a wide gap and few dangling bonds. First the learned potential PET-MAD-S 1.6 quenched them from the melt at about 70 K/ps, with springs to keep hot anions from pairing. r²SCAN then aged each by keeping whichever of over 100 local disturbances lowered it, and r²SCAN+rVV10 relaxed it to zero stress. Plain r²SCAN then relaxed its atoms once more. Each site is a random Si atom of a cell. The film only relaxes about the defect, and isn't melted or annealed with it, so an impurity that was there during growth may be bonded otherwise. Our plane-wave PAW DFT code relaxed each charge at fixed volume and spin, first in r²SCAN (500 eV) from distorted starts and from the neighbouring charges' structures, and then in HSE06 (450 eV) from the best of those, at Γ. Spin–orbit coupling and zero-point motion are left out. Charged cells have Kumagai and Oba's correction, and vertical levels that of Gake et al., both in our own code, with the film's dielectric constants from perturbation theory in r²SCAN, at Γ in one to three of its cells.", "known_error": "In our tests, mostly on vacancies, H and main-group guests in oxides and nitrides, a site's thermodynamic level in HSE06 moved by 0.05 eV in VASP at the same structures (root mean square), by 0.2 in a cell four times as large, and by 0.2 with 60% more starts, which moved a mean of six sites by 0.1. Most hardly moved, and a few by 1 eV or more. Those starts moved HSE06's vertical levels by 0.4 eV, and formation energies in both HSE06 and r²SCAN by 0.2, apart from two sites in Si₃N₄. Where we compared them, HSE06's gaps of such cells lay from about 1.5 eV under measured ones (SiO₂ and AlN) to about 1 over (Nb₂O₅), so whether a level near an edge is in a real film's gap isn't settled.", "check_against_measurements": "We found no measured level of an identified defect in an amorphous nitride. In HSE06, eleven vertical levels in amorphous oxides were 0.9 eV from measured absorption, photoemission and detrapping energies (root mean square), which misses our bar of 0.6, though an absorption also has the attraction that these leave out. The error in a change was 1.2 eV, against 2.1 for predicting none. HSE06's thermodynamic levels in two silicate glasses failed against redox potentials in melts: under 80% of pairs were in order, and changes were worse than predicting none. A melt compensates each charge and these cells don't, and the errors follow the defect's charge, by about 1 eV for each unit.", "definitions": "A level is the Fermi level at which two relaxed charges are equal in energy, whatever barrier lies between them. A vertical level keeps the atoms of its first charge, and has no attraction between electron and hole. Each method's edges are its own highest filled and lowest empty levels of the same cell with nothing added. They can be tail states, and they and the film's own traps can lie on the miscoordinated atoms that a fast quench leaves. U is the level at which a charge gains an electron less that at which it loses one. It is given only at sites where every carrier is on or beside the defect, and the spin on the Al changes in both steps with no bond between anions made or broken, so its mean needn't be the difference of the mean levels. A carrier counts as spread if under about half of it lies in a sphere of 15 atoms' volume. So small a cell can't hold a shallow, hydrogen-like state. A state with no unpaired electron is spin-restricted. Each method has its own state of each charge, which is the lowest that it found, except that one with a spread carrier has to be 0.7 eV lower to count, and one with a carrier trapped elsewhere 0.5 eV. Charges that weren't tried can be lower, as the film itself can trap further carriers. A bond is any contact within 0.45 Å of the covalent radii's sum that no third atom bridges at over 80°. Formation energies have the Fermi level at the method's own valence edge, and exchange atoms with fcc Al and Si. They leave out what the glass itself gained, where undoing the defect shows a gain. If the Al held all the change, its formal valence would be the charge plus 4. An atom's spin or share is that in its Voronoi cell.", "charges_tried": ["0", "−1"], "site": "5 of 6", "place_angstrom": [2.92, 0.67, 0.92], "bonds_of_the_Si_that_was_there_in_r2scan": "O at 1.61, O at 1.66, N at 1.68, N at 1.72 Å", "the_host_cells_atoms_by_number_of_bonds_in_r2scan": {"Hf": {"4": 2, "5": 2, "6": 10, "7": 6}, "N": {"3": 11, "4": 8, "5": 1}, "O": {"2": 23, "3": 24, "4": 3}, "Si": {"4": 20}}, "structure_before_relaxing_made_from_the_r2scan_host": {"lattice_angstrom": [[10.618, -0.481, -0.106], [-0.513, 11.614, -0.284], [-0.089, -0.256, 11.61]], "positions_angstrom": {"Hf1": [6.09, 10.87, 4.7], "Hf2": [5.88, 0.7, 11.68], "Hf3": [9.76, 3.67, 6.21], "Hf4": [1.76, 4.45, 9.17], "Hf5": [2.47, 8.96, 8.69], "Hf6": [9.91, 1.91, 2.24], "Hf7": [1.46, 0.13, 4.27], "Hf8": [2.86, 9.08, 4.97], "Hf9": [1.27, 7.53, 0.09], "Hf10": [4.61, 1.4, 3.72], "Hf11": [6.99, 8.47, 8.68], "Hf12": [1.08, 6.0, 3.4], "Hf13": [9.9, 6.25, 8.95], "Hf14": [1.81, 0.58, 9.73], "Hf15": [5.32, -0.4, 8.41], "Hf16": [8.43, -0.03, 9.3], "Hf17": [5.89, 6.72, 4.88], "Hf18": [1.42, 6.44, 6.51], "Hf19": [10.07, 9.62, 10.82], "Hf20": [10.38, 9.17, 7.0], "N21": [6.14, 7.63, 6.65], "N22": [10.36, 0.13, 10.39], "N23": [6.43, 0.44, 9.86], "N24": [4.68, 5.22, 5.79], "N25": [2.71, 1.22, 2.49], "N26": [1.7, 9.86, 3.48], "N27": [3.56, 3.17, 3.98], "N28": [1.33, 4.07, 2.5], "N29": [8.08, 9.82, 10.1], "N30": [0.23, 5.09, 7.69], "N31": [3.77, 3.9, 9.77], "N32": [4.62, 10.05, 6.0], "N33": [8.84, 2.13, 9.4], "N34": [4.44, 7.88, 3.98], "N35": [3.41, 7.6, 6.94], "N36": [6.13, 10.68, 0.53], "N37": [3.26, 1.52, 11.28], "N38": [-0.24, 3.24, 0.46], "N39": [10.15, 5.33, 4.83], "N40": [0.63, 1.97, 3.83], "O41": [10.26, 7.29, 3.1], "O42": [2.8, 5.41, 7.72], "O43": [8.35, 2.83, 2.98], "O44": [2.47, 7.1, 2.05], "O45": [5.02, 6.34, 1.87], "O46": [7.47, 2.22, 0.49], "O47": [5.77, 5.27, 11.04], "O48": [8.82, 7.84, 8.15], "O49": [6.4, 3.51, 9.19], "O50": [4.63, 1.17, 7.47], "O51": [4.69, 9.06, 8.51], "O52": [9.15, 0.14, 1.98], "O53": [9.87, 9.94, 2.9], "O54": [4.3, 8.8, 1.39], "O55": [5.83, 2.0, 2.27], "O56": [2.04, 4.97, 5.07], "O57": [7.78, 6.66, 4.2], "O58": [4.47, 3.91, 0.88], "O59": [8.12, 3.71, 7.21], "O60": [2.02, 1.0, 7.81], "O61": [5.23, 5.86, 8.55], "O62": [1.74, 7.43, 4.76], "O63": [2.45, 8.1, 10.43], "O64": [8.56, 4.93, 9.47], "O65": [5.99, 1.1, 5.02], "O66": [6.79, 4.5, 1.77], "O67": [2.13, 4.4, -0.09], "O68": [7.2, 9.95, 3.24], "O69": [10.13, 1.73, 6.39], "O70": [0.36, 5.96, 1.21], "O71": [8.37, 9.26, 0.91], "O72": [1.72, 9.71, 6.63], "O73": [3.01, 10.9, 9.09], "O74": [3.08, 0.7, 5.34], "O75": [7.27, -1.31, 8.09], "O76": [9.26, 10.97, 7.5], "O77": [0.87, 5.91, 10.16], "O78": [10.39, 10.8, 5.43], "O79": [0.55, 10.12, 9.12], "O80": [3.05, 3.07, 6.58], "O81": [-0.44, 8.03, 10.62], "O82": [4.67, 10.92, 3.02], "O83": [0.99, 2.65, 9.65], "O84": [9.69, 7.99, 5.55], "O85": [0.76, 7.8, 7.92], "O86": [1.76, -0.21, 0.22], "O87": [0.51, 9.14, 1.12], "O88": [6.41, 8.04, 10.59], "O89": [8.33, -0.1, 5.69], "O90": [3.76, 11.34, 0.65], "Si91": [7.13, 2.93, 1.91], "Si92": [9.35, 6.81, 4.5], "Si93": [3.2, 1.47, 6.83], "Si94": [5.55, 5.13, 0.95], "Si95": [10.17, 1.83, 10.39], "Si96": [4.04, 7.54, 2.38], "Si97": [8.38, 10.25, 2.23], "Si98": [0.35, 9.21, 2.73], "Si99": [4.81, 8.63, 6.88], "Si100": [9.75, 0.18, 6.35], "Si101": [8.0, 3.52, 8.86], "Si102": [7.07, 9.29, 11.37], "Si103": [0.84, 4.42, 0.93], "Si104": [4.27, 6.06, 7.24], "Si105": [4.78, 10.32, 1.49], "Si106": [3.4, 3.22, 11.27], "Si107": [2.08, 2.71, 3.21], "Si108": [3.43, 4.12, 5.36], "Si109": [5.3, 4.61, 9.61], "Al110": [2.92, 0.67, 0.92]}}, "gap_in_hse06_ev": 4.62, "gap_in_r2scan_ev": 3.65, "levels": [{"charges": "0/−1", "above_valence_edge_in_hse06_ev": 0.92, "below_conduction_edge_in_hse06_ev": 3.7, "above_valence_edge_in_r2scan_ev": 0.42, "notes_on_hse06": ["Here a carrier lies mainly on the film's atoms beyond the defect's first neighbours at charge 0, in a trap that the film has anyway or that the defect made."]}], "states_in_hse06": [{"charge": "0", "unpaired_electrons": 1, "carriers": "some trapped elsewhere in the film", "lowest_of_the_charges_tried_at_fermi_levels": "below 0.92 eV", "formation_energy_in_r2scan_ev": 1.21, "bonds_of_the_added_Al": "O at 1.73, O at 1.74, N at 1.78, N at 1.87 Å", "atoms_with_most_spin": [{"atom": "N22", "spin": 0.77, "from_the_added_atom_angstrom": 3.7, "bonds": "Si at 1.75, Hf at 2.24, Hf at 2.25, Hf at 2.48 Å"}], "unpaired_electrons_tried_in_either_method": [1], "starts": {"HSE06": 3, "r²SCAN": 9}, "largest_force_ev_per_angstrom": 0.028, "relaxed_positions_of_atoms_that_moved_over_0.15_angstrom": {"N22": [10.35, 0.22, 10.27], "N25": [2.59, 1.2, 2.65], "N40": [0.56, 2.04, 3.99], "O86": [1.52, -0.14, 0.14]}}, {"charge": "−1", "unpaired_electrons": 0, "lowest_of_the_charges_tried_at_fermi_levels": "above 0.92 eV", "formation_energy_in_r2scan_ev": 1.63, "correction_included_in_hse06_ev": 0.14, "bonds_of_the_added_Al": "O at 1.71, O at 1.74, N at 1.79, N at 1.85 Å", "unpaired_electrons_tried_in_either_method": [0], "starts": {"HSE06": 1, "r²SCAN": 7}, "largest_force_ev_per_angstrom": 0.026, "relaxed_positions_of_atoms_that_moved_over_0.15_angstrom": {"N25": [2.63, 1.2, 2.63], "N40": [0.59, 2.04, 3.96]}}]}